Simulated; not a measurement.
{"formula": "Ba3Al2N4", "space_group": "Pnna", "property": "vacancy", "of": {"defect": "N vacancy", "site": ["N", "8e", 0.0354, 0.0991, 0.6721], "charge": 0}, "method": {"name": "r²SCAN supercell, relaxed in a fixed cell", "program": "dft", "known_error": "In 25 pure metals the vacancy's energy was 0.3 eV from the measured one on average and up to 1.1 eV off, and five vacancies other than O's in compounds with a gap were 0.2 to 1.1 eV too low; no alloy or metallic compound was checked, and of magnetic compounds only two oxides, whose O vacancies were 0.3 and 0.9 eV too high."}, "notes": ["It is in a supercell of 72 atoms that repeats every 11.8 Å.", "In the compound the chemical potential of N is at most its element's, and wherever it is lower, the vacancy costs less by as much.", "Only the neutral defect was calculated, though in a crystal with a gap a charged one may cost less.", "An element's sites are numbered in the order in which the structure lists them.", "The remaining notes are on the crystal's structure and ground state.", "The gap in r²SCAN is typically 20 to 30% too narrow, by our tests."], "structure": {"cell": {"a": 6.208, "b": 10.192, "c": 10.07}, "sites": [["Ba", "4c", 0.25, 0, 0.0925], ["Ba", "8e", 0.1174, 0.156, 0.4144], ["Al", "4c", 0.25, 0, 0.7682], ["Al", "4d", 0.6736, 0.25, 0.25], ["N", "8e", 0.0354, 0.0991, 0.6721], ["N", "8e", 0.1436, 0.6452, 0.633]], "relaxed_in": "r²SCAN", "starting_structure": "a calculated one from the Materials Project"}, "values": {"formation_energy_with_its_atom_put_in_its_element_eV": 3.41, "the_same_with_no_atom_moved_eV": 3.83, "element_as": "N₂ molecules", "change_of_net_moment_muB": 1.0}, "ground_state": {"method": "r²SCAN", "program": "dft", "energy_above_hull_meV_per_atom": 0, "magnetic_order": "none"}, "notes_on_the_results": {"notes": ["Of the sites that DFT relaxed, the cheapest is N1.", "Relaxing moves the nearest atoms: 2 Al by 0.02 to 0.12 Å outwards.", "The crystal's gap in r²SCAN is 2.03 eV, and the vacancy leaves 2.0 electrons in it, about 0.5 eV above the valence band, and 1.0 electrons in it, about 1.3 eV above the valence band.", "A learned potential (PET-OMat) gave DFT its first guesses, and found no other low minimum by pushing the atoms around this vacancy. From the undistorted crystal, DFT reached the same energy. Also relaxed: N2, 0.37 eV higher (its largest move is Ba's 0.18 Å and its highest filled level lies about 1.8 eV above the valence band)."]}, "run_times": {"this_property": ["The learned potential PET-OMat, relaxations of a supercell with a vacancy (71 atoms, 2 defect positions): 32 s on 16 vCPUs (AMD EPYC).", "r²SCAN relaxation in a fixed cell, 7 runs (4 k-points): from 21 s (71 atoms, 6 steps) to 54 s (71 atoms, spin-polarised, 9 steps) on 16 vCPUs (AMD EPYC), summing to 3.9 min.", "r²SCAN single point, 9 runs (71 atoms, spin-polarised): from 23 s (4 k-points) to 75 s (16 k-points) on 16 vCPUs (AMD EPYC), summing to 4.7 min.", "r²SCAN single point, 2 runs (36 atoms): 16 s (8 k-points) and 30 s (32 k-points) on 4 vCPUs (AMD EPYC).", "Together these used 2.5 vCPU-hours.", "Its runs, timed or not, include those on the perfect crystal, but not any shared ones behind its element's energy."]}}